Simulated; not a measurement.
{"formula": "Gd3Y5O12", "space_group": "P1", "property": "orbital make-up of the electronic states", "method": {"name": "r²SCAN, with Löwdin's projections of the states", "program": "our DFT code", "known_error": "In our tests on 61 crystals, our DFT code and VASP agreed within 0.05 eV on a centre and 1 point on a share nine times in ten, but another choice of orbitals often changes a share by 10 to 60% of itself, and typically moves a centre by 0.1 eV, or by 0.3 for an early metal's d and 0.7 for a metal's p."}, "notes": ["Our DFT code projects the states on free atoms' orbitals, made orthogonal by Löwdin's method, and our own script averages over energy, so counts and shares are approximate.", "A shell's centre is the mean energy of the middle 80% of its filled states, over all its element's atoms, and its marks are the means around their 10% and 90% points. Its count includes its share of the bonds, so a formally empty shell has one too.", "What a shell has below the lowest energy that is counted, as in the 2s bands of N, O and F, is left out, so its count can be short.", "r²SCAN puts Gd's filled 4f states about 3 eV too high, and its empty ones too low.", "Energies are from the valence-band top, and states are counted down to −12 eV. A shell may have gaps between its marks, so its centre is a mean and needn't be a level. Weight in a distant band can pull a mark far out, and the centre too.", "The shares of the highest filled and the lowest empty state are means over any states that are degenerate with them. Those within 0.3 eV can differ, since a flatter band nearby can outweigh that state.", "The d shells of Gd and Y are wide enough to take in part of the neighbours' states, so their weight in the filled states can be too high.", "These states are calculated without spin–orbit coupling, which would split Gd 4f.", "The remaining notes are on the crystal's structure and ground state.", "The gap in r²SCAN is typically 20 to 30% too narrow, by our tests.", "r²SCAN can choose the wrong magnetic order, or give one to a crystal that really has none."], "caution": "Some of these results are doubtful; see the notes after them.", "values": {"filled_shells": {"Gd 5d": {"electrons_per_atom": 1.2, "centre_eV": -2.06, "lower_mark_eV": -2.9, "upper_mark_eV": -0.9}, "Gd 4f": {"electrons_per_atom": 7.1, "centre_eV": -1.82, "lower_mark_eV": -2.3, "upper_mark_eV": -1.0}, "Y 4d": {"electrons_per_atom": 1.2, "centre_eV": -2.06, "lower_mark_eV": -2.9, "upper_mark_eV": -0.9}, "O 2p": {"electrons_per_atom": 4.9, "centre_eV": -1.52, "lower_mark_eV": -2.7, "upper_mark_eV": -0.4}}, "shares_within_0.3_eV_of_the_valence_band_top_percent": {"O 2p": 83, "Gd 4f": 11, "Y 4d": 2, "Gd 5d": 1, "the rest": 3}, "shares_within_0.3_eV_of_the_conduction_band_bottom_percent": {"Y 4d": 16, "Gd 4f": 16, "O 2p": 8, "Gd 5d": 7, "the rest": 54}, "shares_of_the_highest_filled_state_percent": {"O 2p": 84, "Gd 4f": 13, "Y 4d": 1, "the rest": 2}, "shares_of_the_lowest_empty_state_percent": {"Y 4d": 14, "Gd 4f": 13, "Gd 5d": 5, "O 2p": 5, "the rest": 63}, "other_spins_edge_below_the_valence_band_top_eV": 0.09, "other_spins_edge_above_the_conduction_band_bottom_eV": 0.03, "top_and_bottom_have_opposite_spins": true}, "structure": {"cell": {"a": 9.242, "b": 9.25, "c": 9.251, "alpha": 109.49, "beta": 109.4, "gamma": 109.46}, "sites": [["Gd", "1a", 0, 0, 0], ["Gd", "1a", 0.0315, 0.7498, 0.2182], ["Gd", "1a", 0.2193, 0.968, 0.6878], ["Gd", "1a", 0.2836, 0.4677, 0.2509], ["Gd", "1a", 0.5017, 0.9365, 0.4358], ["Gd", "1a", 0.7816, 0.4668, 0.7489], ["Y", "1a", 0.0005, 0.4988, 0.5008], ["Y", "1a", 0.2492, 0.219, 0.4696], ["Y", "1a", 0.2513, 0.7161, 0.967], ["Y", "1a", 0.4679, 0.6848, 0.7191], ["Y", "1a", 0.4998, 0.4355, 0.936], ["Y", "1a", 0.5346, 0.2509, 0.2185], ["Y", "1a", 0.7171, 0.9681, 0.1848], ["Y", "1a", 0.7506, 0.2182, 0.9693], ["Y", "1a", 0.7508, 0.7173, 0.4668], ["Y", "1a", 0.9677, 0.1849, 0.7171], ["O", "1a", 0.0135, 0.7483, 0.9559], ["O", "1a", 0.0193, 0.2598, 0.9973], ["O", "1a", 0.0234, 0.4458, 0.7276], ["O", "1a", 0.2085, 0.4463, 0.4598], ["O", "1a", 0.2198, 0.2313, 0.7098], ["O", "1a", 0.2404, 0.6764, 0.1947], ["O", "1a", 0.2615, 0.7568, 0.7401], ["O", "1a", 0.2848, 0.2071, 0.2322], ["O", "1a", 0.2928, 0.993, 0.4801], ["O", "1a", 0.479, 0.9878, 0.2031], ["O", "1a", 0.4826, 0.178, 0.9399], ["O", "1a", 0.4907, 0.6862, 0.9797], ["O", "1a", 0.5144, 0.4899, 0.198], ["O", "1a", 0.5178, 0.4565, 0.6966], ["O", "1a", 0.5252, 0.7288, 0.5132], ["O", "1a", 0.7109, 0.1861, 0.7007], ["O", "1a", 0.7158, 0.9476, 0.9265], ["O", "1a", 0.7397, 0.4783, 0.4969], ["O", "1a", 0.7634, 0.9573, 0.4358], ["O", "1a", 0.7785, 0.4862, 0.0097], ["O", "1a", 0.7939, 0.2497, 0.2393], ["O", "1a", 0.9784, 0.704, 0.4271], ["O", "1a", 0.9795, 0.9812, 0.2416], ["O", "1a", 0.9859, 0.9454, 0.7349]], "relaxed_in": "r²SCAN", "starting_structure": "a calculated one from the Materials Project"}, "ground_state": {"method": "r²SCAN", "program": "our DFT code", "energy_above_hull_meV_per_atom": 1, "magnetic_order": "ferrimagnetic", "kind_of_order_is_decided_in_this_method": false}, "notes_on_the_results": {"notes": ["The rest of the states lies in shells that aren't named, such as most elements' outer s, or in no orbital, as between the atoms. At the conduction-band bottom it is so large that the named shells are a poor description. Most metals' empty p shells aren't projected on, so their neighbours' counts and shares take in part of that weight.", "The remaining notes are on the crystal's structure and ground state.", "The magnetic order is undecided, since the lowest states are too close to rank with confidence.", "The gap depends on the order: in r²SCAN and on the same k-points, another state, with opposed spins and no net moment, has a gap that is 0.06 eV wider."]}, "run_times": {"this_property": ["Our DFT code, r²SCAN single point with density of states (40 atoms, 4×4×4 k-mesh, 8×8×8 k-mesh for the density of states, spin-polarised): 17 min on 16 vCPUs (AMD EPYC)."]}}